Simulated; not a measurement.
{"material": "Li on InAs(110)", "family": "semiconductors under one contact", "design": {"semiconductor": "InAs", "face": "(110)", "contact": "Li"}, "name": "Li on InAs(110)", "semiconductor": "InAs", "semiconductor_face": "(110)", "contact": "Li", "contact_structure": "bcc", "contact_space_group": "Im-3m", "spin": "none, so any magnetic order is left out", "terminating_element": null, "segregated_element": null, "method": "Periodic cells of alternating semiconductor and contact, each with two interfaces and its own orientation of the contact, which takes the strain. The learned potential PET-MAD chose each cell's endings and arrangement. Our DFT code then relaxed all but the semiconductor's middle in r²SCAN (PAW, 480 eV). A barrier joins r²SCAN's Fermi level to the bulk's HSE06 band edges through the electrostatic potential in that middle, with spin–orbit coupling in the valence edge. It and the interface energy are means of the cell's two interfaces. The interface energy is against the bulk semiconductor and the strained contact, whose strain energy is the learned potential's, at the chemical potentials given, which are in the middle of any range that is left free, and against the pure element for any added atoms. That with no reservoir has each cell at the potentials that favour it least, of those that the two crystals allow. A relaxation has settled once its forces are under 0.12 eV/Å and the next step promises under 0.03 eV, or once they are under 0.35 eV/Å and two steps have gained under 0.03 eV.", "check_against_measurements": {"summary": "The calculated electron barriers were compared with 84 published values, for cleanly laid metals and a few silicides on 16 semiconductors, and their difference between two semiconductors under one contact was 0.42 eV off (root mean square), or 0.38 eV without two partly finished cases. Diamond, SiC, GaN and ZnO were then set aside, as their barriers had been 0.6 to 1.2 eV off in separate checks of changing the contact, and on the other eleven it was 0.30 eV off, against 0.58 eV for predicting none, with barriers that were 0.16 eV too low on average, and nearly 0.4 eV on ZnS, ZnTe and CdTe. The difference between two contacts on one III–V crystal was worse than predicting none, and so was that between two nitrides or other such compounds on Si or Ge. On Ge, counting a later comparison, six of the seven contacts that were calculated under 0.35 eV measure 0.49 to 0.60. The ordered alloys, InAs, GaSb, AlSb, AlP, BP, BAs, BeTe, CdSe, the polar faces of CdS, compound contacts on any of these but Si and Ge, hole barriers, interface energies and the effect of changing the face are unchecked.", "properties": {"electron barrier": {"bar": "missed, with an error in a change of 0.42 eV, against a bar of 0.40 and 1.50 for predicting no change, once two partly finished cases are counted", "least_change_taken_as_resolved": "0.45 eV"}}, "failed": {"a barrier's change between two contacts on one III–V crystal": "an error in a change of 0.22 eV, against a bar of 0.40 and 0.17 for predicting no change", "a barrier's change between two nitrides or other such compounds on Si or Ge": "an error in a change of 0.36 eV, against a bar of 0.40 and 0.26 for predicting no change"}}, "notes": ["arsenic's chemical potential is against its layers as r²SCAN relaxed them, which lie much further apart than in grey arsenic", "every interface is clean and at 0 K; the search lets the outer 3 to 4 Å of each crystal mix, which for a reactive metal can take up most or all of the contact, as that may be only 11 Å thick", "the search is short and can miss the lowest arrangement, and the barriers have no image lowering or band bending", "the k-mesh is shifted to leave out the zone's centre, so states at a band's very edge aren't sampled; a negative barrier means that the Fermi level lies in the band, and its size is rough", "VASP supplied the band edges' small steps from the k-mesh to the true extrema, and the spin–orbit shift"], "caution": "Some of these results are doubtful; see the notes after them.", "electron_barrier_eV": -1.05, "hole_barrier_eV": 1.3, "hse06_band_gap_eV": 0.25, "interface_energy_J_per_m2": -3.14, "interface_energy_with_no_reservoir_J_per_m2": -2.73, "values_are": "means over the cells", "cells_without_a_result": 0, "barrier_standard_error_eV": 0.2, "barrier_standard_error_is": "from the difference between a cell's two interfaces", "chemical_potentials_against_the_elements_eV": {"In": -0.39, "As": -0.39, "Li": 0.0}, "cells": [{"contact_face": "(110)", "contact_strains_percent": [1.5, 1.5], "area_angstrom2": 52.8, "formula": "As28In21Li36", "electron_barrier_eV": -1.05, "hole_barrier_eV": 1.3, "interface_energy_J_per_m2": -3.14, "rough_electron_barriers_at_the_semiconductors_upper_and_lower_faces_from_the_field_in_its_middle_eV": [-0.85, -1.26], "depth_of_the_deepest_atom_whose_bonding_differs_from_the_bulks_angstrom": 6.5, "k_mesh": [4, 4, 1], "largest_force_eV_per_angstrom": 0.069, "relaxation_settled": true, "thickest_mixed_layer_angstrom": 7.0, "contact_atoms": 36, "contact_atoms_over_3.6_angstrom_from_the_semiconductors": 1, "structure_from_the_learned_potential": {"lattice_angstrom": [[0.0, 6.108, 0.0], [-8.638, 0.0, 0.0], [3.573, -1.341, 35.799]], "species": ["As", "Li", "Li", "Li", "Li", "As", "As", "Li", "Li", "Li", "Li", "Li", "Li", "As", "In", "Li", "As", "Li", "As", "As", "In", "In", "In", "As", "In", "As", "In", "As", "In", "As", "In", "As", "In", "As", "In", "As", "In", "As", "In", "As", "In", "As", "In", "As", "In", "As", "In", "In", "As", "As", "In", "In", "As", "Li", "As", "Li", "As", "As", "Li", "Li", "Li", "In", "In", "As", "Li", "Li", "Li", "Li", "Li", "Li", "Li", "As", "As", "Li", "Li", "Li", "Li", "Li", "Li", "Li", "Li", "Li", "Li", "Li", "Li"], "cartesian_positions_angstrom": [[-8.662, 4.857, -14.25], [-6.865, 4.343, -12.38], [-0.03, 2.371, -13.592], [-1.868, 4.304, -12.56], [-6.74, 6.49, -14.494], [-2.17, 1.802, -12.12], [-6.464, 1.742, -12.311], [-8.493, 2.48, -10.965], [-4.31, 0.198, -12.091], [-4.42, 2.973, -11.62], [-0.017, 0.165, -12.087], [-6.426, 0.386, -10.041], [-2.169, 0.207, -10.016], [-4.332, 4.878, -9.948], [-2.298, 3.231, -9.701], [-6.336, 3.385, -9.561], [0.016, 4.754, -9.893], [-8.595, 3.158, -7.71], [-6.456, 1.635, -7.706], [-2.169, 1.549, -7.614], [-4.38, 6.078, -7.534], [-8.561, 0.033, -7.54], [-2.16, 3.054, -5.399], [-4.319, 4.581, -5.399], [-6.478, 3.054, -5.399], [0.0, 4.581, -5.399], [0.0, 0.0, -3.239], [-2.16, 1.527, -3.239], [-4.319, 0.0, -3.239], [-6.478, 1.527, -3.239], [-6.478, 3.054, -1.08], [0.0, 4.581, -1.08], [-2.16, 3.054, -1.08], [-4.319, 4.581, -1.08], [-4.319, 0.0, 1.08], [-6.478, 1.527, 1.08], [0.0, 0.0, 1.08], [-2.16, 1.527, 1.08], [-2.16, 3.054, 3.239], [-4.319, 4.581, 3.239], [-6.478, 3.054, 3.239], [0.0, 4.581, 3.239], [0.0, 0.0, 5.399], [-2.16, 1.527, 5.399], [-4.319, 0.0, 5.399], [-6.478, 1.527, 5.399], [-2.156, 3.026, 7.53], [-6.485, 3.028, 7.529], [-4.322, 4.582, 7.601], [-8.637, 4.595, 7.62], [-4.327, 0.075, 9.71], [-8.629, 0.09, 9.733], [-2.159, 1.655, 9.866], [0.011, 3.22, 9.985], [-6.479, 1.711, 9.905], [-4.333, 3.201, 9.958], [-0.028, 4.823, 12.043], [-4.346, 4.758, 12.031], [-6.481, 0.25, 12.142], [-6.5, 3.255, 12.206], [-2.124, 3.358, 11.817], [-2.24, 0.235, 12.809], [-3.797, 2.648, 14.017], [-6.442, 1.871, 14.441], [-4.838, -0.211, 14.402], [-8.309, 6.184, 14.229], [-8.636, 3.363, 14.306], [-4.659, 1.933, 16.532], [-1.998, 0.973, 15.749], [-2.494, 4.519, 15.438], [-6.832, 0.404, 16.544], [-0.308, 5.011, 16.517], [-4.417, -0.774, 16.934], [-2.372, 0.229, 18.304], [-2.477, 3.688, 17.806], [-6.489, 3.943, 16.043], [-8.445, 2.713, 17.702], [-5.181, 0.607, 18.941], [-8.34, -0.207, 18.844], [-3.15, 2.139, 20.639], [-5.192, -2.176, 19.01], [-6.982, 5.177, 21.37], [-0.762, 3.65, 20.414], [-6.973, 2.167, 20.408], [-0.782, 0.676, 21.655]]}, "structure_relaxed_in_r2scan": {"lattice_angstrom": [[0.0, 6.108, 0.0], [-8.638, 0.0, 0.0], [3.549, -1.526, 35.987]], "species": ["As", "Li", "Li", "Li", "Li", "As", "As", "Li", "Li", "Li", "Li", "Li", "Li", "As", "In", "Li", "As", "Li", "As", "As", "In", "In", "In", "As", "In", "As", "In", "As", "In", "As", "In", "As", "In", "As", "In", "As", "In", "As", "In", "As", "In", "As", "In", "As", "In", "As", "In", "In", "As", "As", "In", "In", "As", "Li", "As", "Li", "As", "As", "Li", "Li", "Li", "In", "In", "As", "Li", "Li", "Li", "Li", "Li", "Li", "Li", "As", "As", "Li", "Li", "Li", "Li", "Li", "Li", "Li", "Li", "Li", "Li", "Li", "Li"], "cartesian_positions_angstrom": [[-8.66, 4.893, -14.281], [-6.7, 4.34, -12.636], [-0.007, 2.422, -13.678], [-2.058, 4.271, -12.862], [-6.787, 6.567, -14.494], [-2.158, 1.828, -12.165], [-6.488, 1.77, -12.258], [-8.548, 2.634, -11.127], [-4.311, 0.261, -12.164], [-4.39, 3.052, -11.788], [-0.014, 0.155, -12.103], [-6.46, 0.357, -10.099], [-2.15, 0.222, -10.093], [-4.333, 4.916, -10.0], [-2.29, 3.245, -9.784], [-6.303, 3.315, -9.716], [0.04, 4.809, -9.855], [-8.591, 3.178, -7.819], [-6.467, 1.675, -7.686], [-2.182, 1.587, -7.6], [-4.383, 6.078, -7.589], [-8.585, 0.074, -7.552], [-2.16, 3.054, -5.399], [-4.319, 4.581, -5.399], [-6.478, 3.054, -5.399], [0.0, 4.581, -5.399], [0.0, 0.0, -3.239], [-2.16, 1.527, -3.239], [-4.319, 0.0, -3.239], [-6.478, 1.527, -3.239], [-6.478, 3.054, -1.08], [0.0, 4.581, -1.08], [-2.16, 3.054, -1.08], [-4.319, 4.581, -1.08], [-4.319, 0.0, 1.08], [-6.478, 1.527, 1.08], [0.0, 0.0, 1.08], [-2.16, 1.527, 1.08], [-2.16, 3.054, 3.239], [-4.319, 4.581, 3.239], [-6.478, 3.054, 3.239], [0.0, 4.581, 3.239], [0.0, 0.0, 5.399], [-2.16, 1.527, 5.399], [-4.319, 0.0, 5.399], [-6.478, 1.527, 5.399], [-2.172, 3.044, 7.548], [-6.504, 3.1, 7.532], [-4.326, 4.634, 7.578], [-8.668, 4.65, 7.602], [-4.392, 0.127, 9.764], [-8.654, 0.147, 9.777], [-2.188, 1.718, 9.839], [-0.044, 3.271, 10.054], [-6.532, 1.823, 9.872], [-4.341, 3.236, 9.988], [-0.057, 4.885, 12.074], [-4.356, 4.783, 11.962], [-6.426, 0.307, 12.195], [-6.448, 3.315, 12.264], [-2.209, 3.344, 11.877], [-2.294, 0.19, 12.91], [-3.559, 2.459, 14.212], [-6.312, 1.856, 14.453], [-4.836, -0.322, 14.494], [-8.264, 6.173, 14.307], [-8.593, 3.351, 14.39], [-4.568, 1.869, 16.684], [-1.963, 0.796, 16.044], [-2.51, 4.528, 15.448], [-6.778, 0.403, 16.593], [-0.264, 4.964, 16.524], [-4.409, -0.84, 17.018], [-2.46, 0.118, 18.542], [-2.436, 3.669, 17.811], [-6.434, 3.854, 16.205], [-8.422, 2.816, 17.85], [-5.218, 0.457, 19.005], [-8.338, -0.246, 18.868], [-3.216, 2.119, 20.554], [-5.146, -2.292, 19.077], [-6.95, 5.052, 21.451], [-0.798, 3.649, 20.627], [-6.95, 2.108, 20.4], [-0.841, 0.639, 21.653]]}}], "notes_on_the_results": {"notes": ["in cell 1 the two interfaces together are rich in the semiconductor's anions, as the search could choose among a face's endings and add atoms; a real contact with fewer to draw on could have another barrier", "at electron barriers under 0.11 eV the Fermi level is inside r²SCAN's own conduction band, whose electrons may hold the barrier up", "in its cell the two crystals have mixed, so the interface isn't abrupt: the barrier there is that of the mixed layer found, and not of the contact's own crystal and face, and the interface energy includes the heat of that reaction, as far as this thin cell and short search let it go", "the search could add or remove atoms at the chemical potentials given, as if from a reservoir, and the interface energy includes what that gained; had the two crystals been their only source, with pure elements left over, the same cells would give −2.73 J/m², or less if those elements reacted in turn", "in cell 1 the thin contact has sheared, changed its structure or lost its order, as most atoms in its middle have left its crystal's sites, and the interface energy includes what that gained"]}, "run_times": ["structure search with the learned potential PET-MAD (85 atoms): 680 s on 16 vCPUs (AMD EPYC).", "r²SCAN relaxation in our DFT code (85 atoms): 92 s on 16 vCPUs (AMD EPYC).", "r²SCAN single point in our DFT code (85 atoms): 129 s on 16 vCPUs (AMD EPYC)."]}